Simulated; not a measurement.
{"formula": "K3GdTe2O9", "space_group": "P6_3/mmc", "property": "Mössbauer parameters", "of": {"nucleus": "155Gd"}, "method": {"name": "r²SCAN", "program": "dft", "known_error": "In our tests its isomer shifts missed 17 measured ones by 0.02 mm/s on average, of a range of 0.7."}, "notes": ["The parameters are for atoms at rest. Velocities are for the γ ray of 86.5 keV. The coupling is eQVzz, for the ground level's tabulated quadrupole moment Q of +1270 mb (Stone, IAEA, INDC(NDS)-0833, 2021).", "The isomer shift is against a source in SmPd₃, from the density at the nucleus by a straight line that is fitted to the measured shifts of 17 sites. Thirteen of those sites are in closely related silicides, and none is in an oxide. In our tests on three metals, Vzz was 0.4 to 1.6 times the measured one.", "Spin–orbit coupling is left out, which can move the gradients at and beside Gd and Te. In our tests it moved some heavy elements' by next to nothing, and Bi's in Bi₂Se₃ by over half.", "The gradients are those of the magnetic state, whose order, uneven filling of the orbitals or slight distortion can give a site a gradient or an asymmetry that the structure's symmetry forbids.", "The remaining notes are on the crystal's structure and ground state.", "The gap in r²SCAN is typically 20 to 30% too narrow, by our tests.", "r²SCAN can choose the wrong magnetic order, or give one to a crystal that really has none."], "caution": "The crystal's structure or ground state is in some doubt; see the notes after the results.", "structure": {"cell": {"a": 5.991, "c": 14.661}, "sites": [["K", "2b", 0, 0, 0.25], ["K", "4f", "1/3", "2/3", 0.1076], ["Gd", "2a", 0, 0, 0], ["Te", "4f", "1/3", "2/3", 0.6535], ["O", "6h", 0.5271, 0.0542, 0.25], ["O", "12k", 0.1775, 0.355, 0.5899]], "relaxed_in": "r²SCAN", "starting_structure": "a guess, made by putting other elements into another crystal's structure, and relaxing or resizing it with learned potentials"}, "values": {"sites": {"Gd": {"isomer_shift_mm_per_s": 0.55, "quadrupole_coupling_mm_per_s": 0.66, "Vzz_1e21_V_per_m2": 1.49, "asymmetry": 0, "Vzz_axis": "along c"}}}, "ground_state": {"method": "r²SCAN", "program": "dft", "energy_above_hull_meV_per_atom": 0, "magnetic_order": "ferromagnetic", "kind_of_order_is_decided_in_this_method": false}, "notes_on_the_results": {"notes": ["No hyperfine field is given, since in our tests at Eu and Gd its contact part was 3 to 8 times the whole measured field.", "The remaining notes are on the crystal's structure and ground state.", "The magnetic order is undecided, since the lowest states are too close to rank with confidence.", "The gap depends on the order: in r²SCAN and on the same k-points, another state, with opposed spins and no net moment, has a gap that is 0.05 eV wider."]}, "run_times": {"this_property": ["r²SCAN single point with electric field gradients (30 atoms, 147 k-points, spin-polarised): 59 s on 16 vCPUs (Intel Xeon)."]}}